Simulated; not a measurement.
{"formula": "YRh2Al5", "space_group": "Immm", "property": "optical response and colour of a metal", "method": {"name": "r²SCAN", "program": "dft", "known_error": "In our tests on 21 metals, its reflectance near 633 nm missed the measured one by 4 percentage points in the median, but by 19 to 28 in copper, TiN and AuAl₂, and in an earlier test by 38 in VN."}, "notes": ["The spectrum is that of independent particles, without local fields or spin–orbit coupling. The free electrons' damping isn't calculated, but taken as 0.1 eV. The transitions between bands are smeared by 0.1 eV, and their lifetimes, which would smooth peaks and dips, are left out.", "A reflectance is a flat surface's at normal incidence, and the colour is that of its mirror reflection in daylight. They and ε are means over polarisations. The film is free-standing and has that mean ε, and the sunlight is AM1.5G. The sphere is far smaller than the wavelength, and a value for a range is a mean over photon energy.", "The lowest plasmon is taken as the first energy at which ε₁ rises through zero with an ε₂ under 2, or under 5 if that zero is sharp. The strongest peak of energy loss can lie far higher. Over 8 eV ε₁ often grazes zero, so the plasmon can be many eV wide, and another zero could have counted. Its energy hasn't been tested against measurement."], "values": {"unscreened_plasma_energy_of_free_electrons_eV": 4.89, "least_unscreened_plasma_energy_over_polarisations_eV": 4.22, "polarisation_of_plasmon_and_onset": "along a", "lowest_plasmon_eV": 16.22, "interband_onset_eV": null, "reflectance_percent": {"450 nm": 55, "550 nm": 57, "633 nm": 56, "650 nm": 57}, "permittivity_at_633_nm": {"ε1": -4.2, "ε2": 17}, "interband_ε2": {"0.5 eV": 59, "0.75 eV": 40, "1 eV": 37, "1.25 eV": 35, "1.5 eV": 20, "2 eV": 17, "3 eV": 11, "5 eV": 8.1}, "plasmonic_quality_−ε1/ε2_at_633_nm": 0.24, "colour_CIELAB": {"L*": 79, "a*": -1, "b*": 1, "C*": 1}, "sunlight_absorbed_by_an_opaque_piece_percent": 37, "daylight_through_a_10_nm_film_percent": 25, "width_of_hyperbolic_range_eV": 0.0, "absorption_of_a_small_sphere_in_water_um2_per_um3": {"400 to 700 nm": 18, "700 to 1350 nm": 5.5}, "mean_interband_ε2_from_800_to_2500_nm": 37}, "structure": {"cell": {"a": 3.937, "b": 7.259, "c": 9.754}, "sites": [["Y", "2a", 0, 0, 0], ["Rh", "4j", 0.5, 0, 0.2551], ["Al", "2d", 0.5, 0, 0.5], ["Al", "8l", 0, 0.1897, 0.3463]], "relaxed_in": "r²SCAN", "starting_structure": "a guess, made by putting other elements into a known structure and scaling its cell"}, "ground_state": {"method": "r²SCAN", "program": "dft", "energy_above_hull_meV_per_atom": 138, "magnetic_order": "none"}, "notes_on_the_results": {"notes": ["The free electrons' plasma energy is 4.89 eV (5.3 along a, 4.2 along b and 5.0 along c). The plasmon is given for light polarised along a, where the crystal conducts best. That polarisation's ε₁ first rises through zero at 3.83 eV, but with an ε₂ of 8.9 that is too damped to count as a plasmon. The lowest zero that is sharp, or has little loss, is the plasmon at 16.22 eV.", "For light polarised along a, the ε₂ of the transitions between bands is already over 1 at 0.3 eV, the lowest energy that is looked at, so no onset is given. A clear window, in which it stays under 1 just above the plasmon, is looked for only where the plasmon lies under 5 eV.", "At 633 nm, by axis, ε is −8.4 + 19i along a, −3.9 + 18i along b and −0.38 + 15i along c. Depending on the polarisation, it reflects 63% along a, 56% along b and 50% along c, a contrast of 13 points.", "The absorption of a small sphere of it in water has no strong, clear peak between 0.5 and 5 eV, but rises to 64 μm² per μm³ by 5 eV. The sphere's plasmon needs ε₁ near −3.5 and a small ε₂.", "From 3.67 eV to 4.73 eV, ε₁ is negative for one polarisation and positive for another, and that is the widest of several such stretches. But to count as hyperbolic it has to be larger in size than ε₂ in both, and no such range is 0.05 eV wide. Within that stretch it comes nearest at 4.04 eV, where ε is −0.60 + 9.7i along a, −2.6 + 9.1i along b and 1.5 + 9.0i along c."]}, "run_times": {"this_property": ["r²SCAN single point with independent-particle optics (8 atoms, 540 k-points, 270-point k-mesh for the optics, 89 bands, k·p interpolation between the k-points): 63 s on 4 vCPUs (AMD EPYC)."]}}